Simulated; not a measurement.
{"film": "amorphous In–Ga–Zn oxide (In:Ga:Zn = 1:4:1)", "defect": "an oxygen vacancy", "method": "Plane-wave PAW DFT in VASP 6.6.1, with the potentials In_d, Ga_d_GW, Zn, O and H, at 450 eV, in a periodic amorphous cell of about 72 metal atoms, made self-consistent at the one k-point (¼, ¼, ¼). Each run begins with a rough one in PBEsol, which in a charged cell gives a BRMIX warning, as it starts from neutral atoms. Every run is a single point at a structure that r²SCAN relaxed in our DFT code, in a cell that a learned potential had quenched. A defect's structure is a minimum from a search about one site. It needn't be the lowest there, nor its charge the stable one. The cell has one defect for about 100 O, and a uniform background cancels any charge. Its O are matched to the perfect film's by the least movement, which also names any vacant site, and a distance from the defect is from the nearest of that site and its H. r²SCAN and LAK are meta-GGAs, and HSE06 is a screened hybrid. A shift is a core electron's binding energy, as XPS sees it, less its element's mean in the perfect cell. An initial-state shift has no hole, and is that of the depth of r²SCAN's 1s level, for the metals too. A shift with the hole comes from the cost in total energy of taking an electron from one atom's O 1s, In 3d, Ga 2p or Zn 2p shell and out of the cell, while the valence electrons relax, without spin, and the atoms and the other core electrons are held. That cost less the 1s level's depth is set against its mean over eight O, or two atoms of that metal, drawn at random from the perfect cell, and the difference is added to the initial-state shift. A defect's cell is aligned with the perfect one on the levels of the half of the atoms that lie furthest from the defect. The atoms described are any hydroxyl's O, the nearest metal to any H on metal and, where electrons are trapped, the nearby metal or pair of metals whose spheres gain most s electrons in r²SCAN. Beside an H, those must also match the metals that hold the electrons in our DFT code. If that leaves no O or no metal, the most changed one is added, which is that within 4 Å whose 1s level the defect moves most, up or down. In, Ga and Zn count as bonded to O within 2.65, 2.35 and 2.5 Å, and to H within 2.45, 2.2 and 2.25, and H to O within 1.3. Sites with no such form, which can be most of them, give no value. Two sites that lead to one form count once, and a quantity is over those that have it in all its methods.", "film's_making": "The film is modelled by 8 cubic, periodic and stoichiometric cells of 174 atoms, with no surface and no hydrogen of their own. A learned potential cooled each from a melt, at 10 K/ps from 1,900 to 700 K, at no pressure. r²SCAN relaxed the cells to zero pressure, though a cube keeps a shear stress of about 1 GPa, and aged them: it put a vacancy (neutral, and +2) or a proton at each O, or a hydride beside each metal atom, relaxed, undid that and relaxed again, and kept any form that was over 0.04 eV lower with no O–O or metal–metal bond. A wider search can still find lower ones. A sputtered or ALD film isn't made so, and its structure may differ.", "known_errors": "An initial-state shift can have the wrong sign beside a defect: in our first 450 or so defects, r²SCAN's hole added 0.4 to 1.0 eV at a hydroxyl, and took 0.3 to 1.0 eV from a metal with trapped electrons, 0.2 ± 0.1 from a hydride's metal and 0.1 ± 0.2 from an O beside a vacancy. Beside a charged defect that was alone, with no free carriers, the shifts would be roughly 0.2 eV higher for each positive charge and lower for each negative one, which can be 100% of them, and that isn't added. The few drawn atoms leave the zero of the shifts with a hole unsure by about 0.04 eV, or 8% of a shift of 0.5 eV. In five defects' cells, a cutoff of 600 eV or four k-points moved r²SCAN's shifts by at most 0.01 eV, or 2% of their mean size. Between gases, such shifts were within about 5% of those of PySCF with all electrons, though each metal had only two or three gases. No larger cell was tried, and no second code has repeated a film.", "lab_check": "Against hydroxyls' measured O 1s shifts in eight crystalline hydroxides and oxyhydroxides, r²SCAN's were 14% (0.16 eV) off on average, mostly too small, which passes our bar of 25%. LAK's and HSE06's were 12% off. In amorphous InGaZnO₄, ZnGa₂O₄ and ZnAl₂O₄, seven separations of O 1s from a metal's line, less the same in that metal's own oxide, were 92% (0.23 eV) off in r²SCAN, which misses that bar, though the sources themselves scatter by 0.1 to 0.3 eV. The shifts of metal–metal bonds in GaSe and InSe had the right sign and were 33% too small, but are too few for a test. No shift at a vacancy or a hydride was checked.", "summary_of": "XPS shifts", "density_g/cm³": 5.53, "cells": 8, "the Ga 2p shift of a metal with a share of the trapped electrons at charge 0, with the hole, in eV": {"values": 44, "how_many_of_those_are_of_a_form_that": {"leaves a lasting rearrangement of the film": 6}, "mean": {"r²SCAN": -0.36, "LAK": -0.36, "HSE06": -0.39}, "standard_deviation": {"r²SCAN": 0.26, "LAK": 0.26, "HSE06": 0.28}, "least": {"r²SCAN": -0.94, "LAK": -0.98, "HSE06": -0.99}, "most": {"r²SCAN": 0.15, "LAK": 0.16, "HSE06": 0.15}, "mean_by_the_atom's_neighbours,_or_for_a_hydroxyl's_H_by_its_O's": {"3 O (34 values)": {"r²SCAN": -0.33, "LAK": -0.34, "HSE06": -0.36}, "4 O (10 values)": {"r²SCAN": -0.45, "LAK": -0.44, "HSE06": -0.49}}}, "the Ga 2p shift of the most changed metal within 4 Å at charge +2, with the hole, in eV": {"values": 21, "how_many_of_those_are_of_a_form_that": {"leaves a lasting rearrangement of the film": 11, "lies over another that a wider search found at its site": 1}, "mean": {"r²SCAN": 0.39, "LAK": 0.4, "HSE06": 0.43}, "standard_deviation": {"r²SCAN": 0.42, "LAK": 0.42, "HSE06": 0.45}, "most": {"r²SCAN": 1.36, "LAK": 1.34, "HSE06": 1.49}, "mean_by_the_atom's_neighbours,_or_for_a_hydroxyl's_H_by_its_O's": {"4 O (16 values)": {"r²SCAN": 0.4, "LAK": 0.4, "HSE06": 0.43}, "5 O (4 values)": {"r²SCAN": 0.12, "LAK": 0.15, "HSE06": 0.14}}}, "the In 3d shift of a metal with a share of the trapped electrons at charge 0, with the hole, in eV": {"values": 10, "how_many_of_those_are_of_a_form_that": {"leaves a lasting rearrangement of the film": 3, "is shallow in r²SCAN, and may ionise in a larger cell": 1}, "mean": {"r²SCAN": -0.29, "LAK": -0.28, "HSE06": -0.35}, "standard_deviation": {"r²SCAN": 0.4, "LAK": 0.39, "HSE06": 0.44}, "least": {"r²SCAN": -1.21, "LAK": -1.15, "HSE06": -1.38}, "most": {"r²SCAN": 0.13, "LAK": 0.14, "HSE06": 0.11}}, "the In 3d shift of the most changed metal within 4 Å at charge +2, with the hole, in eV": {"values": 5, "how_many_of_those_are_of_a_form_that": {"leaves a lasting rearrangement of the film": 1}, "mean": {"r²SCAN": 0.29, "LAK": 0.28, "HSE06": 0.34}, "standard_deviation": {"r²SCAN": 0.29, "LAK": 0.31, "HSE06": 0.31}, "least": {"r²SCAN": -0.09, "LAK": -0.12, "HSE06": -0.08}, "most": {"r²SCAN": 0.7, "LAK": 0.72, "HSE06": 0.78}}, "the O 1s shift of the most changed O within 4 Å at charge +2, with the hole, in eV": {"values": 34, "how_many_of_those_are_of_a_form_that": {"leaves a lasting rearrangement of the film": 18, "lies over another that a wider search found at its site": 3}, "mean": {"r²SCAN": 0.27, "LAK": 0.28, "HSE06": 0.29}, "standard_deviation": {"r²SCAN": 0.5, "LAK": 0.51, "HSE06": 0.52}, "least": {"r²SCAN": -0.64, "HSE06": -0.68}, "most": {"r²SCAN": 1.24, "LAK": 1.26, "HSE06": 1.3}, "mean_by_the_atom's_neighbours,_or_for_a_hydroxyl's_H_by_its_O's": {"Ga2Zn (4 values)": {"r²SCAN": 0.53, "LAK": 0.53, "HSE06": 0.55}, "Ga3 (11 values)": {"r²SCAN": 0.45, "LAK": 0.46, "HSE06": 0.47}, "GaZn2 (3 values)": {"r²SCAN": -0.12, "LAK": -0.12, "HSE06": -0.14}, "In2Ga2 (3 values)": {"r²SCAN": 0.28, "LAK": 0.29, "HSE06": 0.3}, "InGa2 (5 values)": {"r²SCAN": -0.11, "LAK": -0.11, "HSE06": -0.11}, "InGaZn (3 values)": {"r²SCAN": -0.21, "LAK": -0.21, "HSE06": -0.22}}}, "the O 1s shift of the most changed O within 4 Å at charge 0, with the hole, in eV": {"values": 32, "how_many_of_those_are_of_a_form_that": {"leaves a lasting rearrangement of the film": 6, "is shallow in r²SCAN, and may ionise in a larger cell": 1}, "mean": {"r²SCAN": -0.12, "LAK": -0.12, "HSE06": -0.12}, "standard_deviation": {"r²SCAN": 0.53, "LAK": 0.54, "HSE06": 0.55}, "least": {"r²SCAN": -1.23, "LAK": -1.24, "HSE06": -1.23}, "most": {"r²SCAN": 0.91, "LAK": 0.9, "HSE06": 0.94}, "mean_by_the_atom's_neighbours,_or_for_a_hydroxyl's_H_by_its_O's": {"Ga3 (8 values)": {"r²SCAN": 0.08, "LAK": 0.09, "HSE06": 0.08}, "InGa2 (8 values)": {"r²SCAN": 0.05, "LAK": 0.04, "HSE06": 0.06}, "InGaZn (3 values)": {"r²SCAN": -0.65}}}, "the Zn 2p shift of a metal with a share of the trapped electrons at charge 0, with the hole, in eV": {"values": 4, "how_many_of_those_are_of_a_form_that": {"leaves a lasting rearrangement of the film": 1}, "mean": {"r²SCAN": 0.18, "LAK": 0.14, "HSE06": 0.14}, "standard_deviation": {"r²SCAN": 0.4, "LAK": 0.4, "HSE06": 0.44}, "least": {"r²SCAN": -0.35, "LAK": -0.37, "HSE06": -0.43}, "most": {"r²SCAN": 0.5, "LAK": 0.48, "HSE06": 0.49}}, "the Zn 2p shift of the most changed metal within 4 Å at charge +2, with the hole, in eV": {"values": 8, "how_many_of_those_are_of_a_form_that": {"leaves a lasting rearrangement of the film": 6, "lies over another that a wider search found at its site": 2}, "mean": {"r²SCAN": 0.44, "LAK": 0.45, "HSE06": 0.48}, "standard_deviation": {"r²SCAN": 0.39, "LAK": 0.38, "HSE06": 0.42}, "least": {"r²SCAN": -0.22, "LAK": -0.18, "HSE06": -0.21}, "most": {"r²SCAN": 1.03, "LAK": 1.04, "HSE06": 1.12}}, "the change from the perfect film in the mean initial-state shift of the O within 4 Å of the defect at charge +2, in eV": {"values": 34, "how_many_of_those_are_of_a_form_that": {"leaves a lasting rearrangement of the film": 18, "lies over another that a wider search found at its site": 3}, "mean": {"r²SCAN": 0.18}, "standard_deviation": {"r²SCAN": 0.14}, "least": {"r²SCAN": -0.12}, "most": {"r²SCAN": 0.41}}, "the change from the perfect film in the mean initial-state shift of the O within 4 Å of the defect at charge 0, in eV": {"values": 32, "how_many_of_those_are_of_a_form_that": {"leaves a lasting rearrangement of the film": 6, "is shallow in r²SCAN, and may ionise in a larger cell": 1}, "mean": {"r²SCAN": 0.03}, "standard_deviation": {"r²SCAN": 0.11}, "least": {"r²SCAN": -0.15}, "most": {"r²SCAN": 0.45}}, "the change from the perfect film in the number of the cell's O with an initial-state shift of over +0.8 eV at charge +2": {"values": 34, "how_many_of_those_are_of_a_form_that": {"leaves a lasting rearrangement of the film": 18, "lies over another that a wider search found at its site": 3}, "mean": {"r²SCAN": 1.15}, "standard_deviation": {"r²SCAN": 1.5}, "least": {"r²SCAN": -2.0}, "most": {"r²SCAN": 4.0}}, "the change from the perfect film in the number of the cell's O with an initial-state shift of over +0.8 eV at charge 0": {"values": 32, "how_many_of_those_are_of_a_form_that": {"leaves a lasting rearrangement of the film": 6, "is shallow in r²SCAN, and may ionise in a larger cell": 1}, "mean": {"r²SCAN": 0.19}, "standard_deviation": {"r²SCAN": 1.0}, "least": {"r²SCAN": -2.0}, "most": {"r²SCAN": 2.0}}}